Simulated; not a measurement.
{"formula": "Rb2PbNpS4", "space_group": "P2/m", "property": "band gap", "method": {"name": "HSE06, without phonons or spin–orbit coupling", "program": "dft", "known_error": "We have no test on such magnets, and in our tests on four magnetic dioxides of actinides HSE06 missed the measured gap by 0.3 eV on average."}, "notes": ["Whether the gap is direct is judged in the zone of the magnetic cell, which is twice as large as the crystal's primitive cell and folds its bands.", "Spin–orbit coupling, which is left out, splits a partly filled f shell, and may change this gap markedly.", "The remaining notes are on the crystal's structure and ground state.", "A partly filled 5f shell has several states in r²SCAN, and a calculation can end in one that is up to 0.1 eV per atom above the lowest, with another gap and another ranking of the magnetic orders.", "The ground state's moments on neptunium are the spins alone, without the orbital moments that spin–orbit coupling brings. The real moments on neptunium, and their order, may be quite different, or they may vanish.", "r²SCAN puts the filled 5f levels of neptunium too high and the empty ones too low, so the real gap may be much wider than r²SCAN's.", "r²SCAN+rVV10 can choose the wrong magnetic order, or give one to a crystal that really has none."], "structure": {"cell": {"a": 7.336, "b": 4.165, "c": 7.888, "beta": 107.23}, "sites": [["Rb", "1a", 0, 0, 0], ["Rb", "1e", 0.5, 0.5, 0], ["Pb", "1f", 0, 0.5, 0.5], ["Np", "1g", 0.5, 0, 0.5], ["S", "2m", 0.2625, 0, 0.6989], ["S", "2n", 0.2879, 0.5, 0.3055]], "relaxed_in": "r²SCAN+rVV10", "starting_structure": "a calculated one from the Alexandria database"}, "values": {"band_gap_eV": 1.83, "gap_type": "indirect, but nearly direct", "least_direct_gap_eV": 1.85, "band_gap_with_spin_orbit_eV": null}, "ground_state": {"method": "r²SCAN+rVV10", "program": "dft", "energy_above_hull_meV_per_atom": 0, "band_gap_eV": 1.01, "band_gap_with_spin_orbit_eV": 0.96, "magnetic_order": "antiferromagnetic"}, "notes_on_the_results": {"notes": ["HSE06 with spin–orbit coupling isn't set up here for magnets. The change that the coupling makes in r²SCAN+rVV10 would leave a gap of 1.78 eV, but what it does to this partly filled shell there needn't hold in HSE06."]}, "run_times": {"this_property": ["HSE06 single point with band energies, 2 runs (16 atoms, 18 k-points, bands at 10 k-points, spin-polarised): 9.4 to 9.6 min each on 16 vCPUs (AMD EPYC).", "PBEsol+U single point, 2 runs (16 atoms, 6 k-points, spin-polarised): 6 to 15 s each on 4 vCPUs (AMD EPYC).", "PBEsol+U search for the lowest filling of the orbitals (16 atoms, 6 k-points, spin-polarised, light settings): 81 s on 4 vCPUs (AMD EPYC).", "Together these used 5.2 vCPU-hours."]}}